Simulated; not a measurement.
{"formula": "Cu2HgO4", "space_group": "I4_1/a", "property": "electronic permittivity and Born charges", "method": {"name": "HSE06 perturbation theory, with the ions held, on the structure from r²SCAN", "program": "dft", "known_error": "In our tests of HSE06 on 19 crystals without moments, the electronic permittivity was typically 2% from the measured one, and at worst 35% too low."}, "notes": ["The indices and the reflectance, at normal incidence, hold well below the gap and above the vibrations, and the polarisability is by Clausius and Mossotti's relation. A single permittivity is a mean over directions, and the single index and the reflectance follow from the mean electronic permittivity. The principal indices are listed lowest first, and the birefringence is their spread.", "Tensors have x along a and y in the plane of a and b, and a Born tensor is that of the atom at its site's listed position, with a row for each direction of the field.", "The structure's stability wasn't tested in HSE06.", "The values leave out spin–orbit coupling."], "caution": "Some of these results are doubtful; see the notes after them.", "values": {"electronic_permittivity": 7.99, "refractive_index": 2.83, "principal_refractive_indices": [2.607, 2.607, 3.219], "birefringence": 0.611, "reflectance_below_the_gap": 0.228, "electronic_polarisability_Å3_per_formula_unit": 13.0, "electronic_permittivity_tensor": [[6.8, 0, 0], [0, 6.8, 0], [0, 0, 10.4]], "born_charges_e": [{"site": "Cu", "mean": 1.91, "tensor": [[2.29, 0.53, -0.01], [0.58, 0.97, 0.67], [0.59, 0.59, 2.48]]}, {"site": "Hg", "mean": 2.9, "tensor": [[2.96, -0.06, 0], [0.06, 2.96, 0], [0, 0, 2.77]]}, {"site": "O", "mean": -1.68, "tensor": [[-1.4, 0.37, 0.51], [0.31, -1.72, -0.58], [0.7, -0.66, -1.93]]}]}, "structure": {"origin_choice": 2, "cell": {"a": 5.762, "c": 9.348}, "sites": [["Cu", "8c", 0, 0, 0], ["Hg", "4b", 0, 0.25, 0.625], ["O", "16f", 0.1367, 0.0211, 0.824]], "relaxed_in": "r²SCAN", "starting_structure": "a calculated one, made by putting other elements into a structure from the Materials Project or the Crystallography Open Database and relaxing it with the learned potential PET-OMat"}, "ground_state": {"method": "r²SCAN", "program": "dft", "energy_above_hull_meV_per_atom": 0, "magnetic_order": "none"}, "notes_on_the_results": {"notes": ["Where the gap without exact exchange is narrow or closed, as it is here, HSE06's electronic permittivity can be far off.", "The remaining notes are on the crystal's structure and ground state.", "Learned potentials relaxed some other structures of this formula and put them higher, and DFT didn't calculate them, so one may still be lower.", "In r²SCAN, a gap as narrow as this crystal's is often half the real one, or less."]}, "run_times": {"this_property": ["HSE06 single point (14 atoms, 4×4×4 k-mesh): 21 s on 16 vCPUs (AMD EPYC).", "HSE06 DFPT permittivity and Born charges with their ground state (14 atoms, 4×4×4 k-mesh, 6×6×6 k-mesh for the field's response in a reduced basis, 2×2×2 k-mesh for the exact exchange in that response): 13 min on 16 vCPUs (AMD EPYC).", "Together these used 3.5 vCPU-hours."]}}